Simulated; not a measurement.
{"material": "amorphous SiO₂/largely crystalline HfO₂ with an oxide layer of 50% Ce and 50% Sc", "family": "dipole layers between amorphous silica and largely crystalline hafnia", "design": {"dopant": "Sc", "codopant": "Ce", "share": 50}, "added_cations_1e14_per_cm2": {"Ce": 3.63, "Sc": 3.63}, "method": "Learned potentials made this structure. NEP89 quenched the two films, and PET-MAD relaxed them, and then, with every mass set to 25 u, melted the middle of the stack at 5000 K, held it at 3200 K for 4.5 ps, cooled it to 1400 K in 9 ps and then to 100 K, and relaxed it. r²SCAN at 500 eV (PAW, Γ point, dipole correction) then relaxed it for up to 12 steps, towards 0.12 eV/Å. Atoms tagged 0 stayed where the potentials put them, and those tagged 2 moved as one body. The undoped stacks' and crystalline oxides' values were calculated beforehand in the DFT code, with the same PAW files. A threshold shift is the vacuum step of a blank, which is the same stack with a layer of HfO₂, less this stack's.", "check_against_measurements": "This method missed its check: for six elements, differences between mean shifts were 0.32 V off, where 0.25 was allowed and predicting no change gives 0.44. That supports a large change's direction, and not its size. The other quantities are unchecked. No measured shift was compared for Ce. Measured with Sc alone, in other stacks: −0.05 V for a whole film of its oxide, with fixed charge taken out (Adachi et al., ECS Transactions 11(4), 157, 2007).", "limits": "There is no silicon channel, gate metal or fixed charge, and the layer was put at the interface by hand. The potentials have no explicit long-range electrostatics. PET-MAD's energies favour large dipoles more than r²SCAN's do, so it probably exaggerates differences between layers. The slab's free faces can set its gap. The melt's height is fixed by an assumed volume for each oxide, which the added thickness mostly repeats.", "note": "This is one small glass. Its step scatters from glass to glass by 0.6 to 1.2 V, depending on the layer, so only the mean of many is a prediction. A state's shares are as the DFT code divides it among the atoms, and another division would give other shares.", "zero_of_the_shifts": "The blank only adds HfO₂ to HfO₂, which should shift nothing, yet its vacuum step lies 0.26 ± 0.05 V from that of the stack with no layer, for an unknown cause. So the zero of these shifts is unsure by about that much, and those from the blank were mostly more negative than the measured ones.", "threshold_shift_of_all_cells_V": {"mean": -0.417, "standard_error": 0.062, "cells": 126, "mean_from_the_stack_with_no_layer": -0.152}, "r2SCAN": {"vacuum_step_hafnia_less_silica_eV": -1.401, "slab_gap_eV": 1.507, "highest_filled_state_shares": {"O": 0.95, "Si": 0.01, "Hf": 0.02, "Sc": 0.01, "Ce": 0.01}, "lowest_empty_state_shares": {"O": 0.03, "Si": 0.0, "Hf": 0.0, "Sc": 0.0, "Ce": 0.97}, "threshold_shift_V": 0.124, "largest_force_left_eV_per_angstrom": 0.086, "dopants": {"Ce": {"effective_coordination_number": 4.19, "oxygen_bond_angstrom": 2.184, "share_of_its_oxygens_on_Si": 0.59, "share_of_its_oxygens_on_Hf": 0.24}, "Sc": {"effective_coordination_number": 4.77, "oxygen_bond_angstrom": 2.059, "share_of_its_oxygens_on_Si": 0.5, "share_of_its_oxygens_on_Hf": 0.38}}, "Si_O_Si_bridges": 40, "oxygens_on_one_Si": 17, "O_O_bonds": 0}, "structure_from_the_learned_potentials": {"cell_angstrom": [10.5, 10.5, 29.0], "elements": "O O O O O O Si O Si Si Si O O O O O Si Si Si O O O O O O Si Si Si O O O Si O O O O Si O O O O Si O O O O Si Si O O Si Si O O Si O O O O O Si Si Si Si O O O Si O O O Si O O Hf O O Hf Hf Hf O O O Hf O O O O Hf O O O Hf O O Hf O O O O Hf O Hf O O Hf O O O O O O Hf Hf Hf O Hf Hf O O O Hf Hf O Hf O O O Hf O Hf O O O O O O O O Hf Hf O O Hf O O O O Sc O Sc Ce Ce O O O Sc O Ce O O O O Ce Sc O", "tags": "0100011001001011101011011001110111101000011011110111000011000001101010102222111211211221221221212221112212222111221111111222111212112121212222111111111111111111111111", "positions_angstrom": [[2.609, 7.785, 8.173], [7.562, 5.846, 12.107], [5.663, 5.964, 8.39], [4.306, 8.141, 6.224], [8.296, 1.01, 6.061], [1.033, 1.174, 13.658], [9.25, 2.149, 11.119], [8.242, 5.737, 7.384], [5.286, 4.387, 8.323], [0.241, 6.309, 10.992], [10.488, 8.053, 6.338], [6.395, 3.799, 7.314], [2.603, 6.303, 14.104], [2.153, 3.563, 5.604], [5.489, 3.591, 9.752], [0.981, 9.516, 9.615], [2.717, 7.971, 14.044], [8.825, 5.439, 5.898], [1.278, 8.05, 9.046], [3.838, 4.085, 7.661], [3.867, 1.6, 8.825], [6.745, 9.586, 14.623], [0.274, 1.742, 5.894], [10.144, 3.026, 10.135], [8.996, 0.618, 14.091], [6.728, 1.001, 6.391], [0.624, 3.317, 6.138], [2.708, 2.21, 9.849], [7.666, 6.954, 9.672], [9.774, 0.622, 10.762], [6.477, 1.127, 8.019], [5.172, 0.649, 8.877], [7.451, 0.902, 16.293], [5.665, 0.877, 10.447], [6.28, 9.523, 17.996], [6.797, 8.0, 7.408], [0.608, 3.984, 9.288], [1.538, 8.068, 5.82], [9.853, 0.628, 8.089], [2.889, 5.972, 6.149], [6.051, 10.086, 5.967], [8.057, 10.383, 15.236], [1.446, 1.408, 9.278], [4.785, 4.361, 5.244], [5.836, 2.808, 12.318], [10.446, 5.413, 9.65], [3.72, 5.17, 14.704], [0.222, 0.408, 9.438], [9.567, 6.902, 5.6], [9.545, 7.415, 11.341], [10.168, 1.94, 14.175], [7.906, 7.191, 11.26], [9.976, 4.324, 5.569], [4.895, 9.647, 8.289], [7.15, 6.618, 8.202], [6.222, 2.207, 5.407], [2.17, 3.763, 9.735], [1.467, 7.178, 10.378], [7.487, 4.775, 5.135], [0.604, 3.731, 7.693], [3.409, 4.463, 6.127], [5.507, 8.925, 6.97], [6.265, 3.812, 5.693], [6.143, 2.478, 10.781], [3.054, 1.966, 11.383], [0.049, 7.833, 7.99], [9.346, 2.516, 12.681], [2.859, 7.511, 6.589], [7.026, 8.454, 11.8], [9.984, 9.557, 5.989], [9.114, 9.194, 15.642], [9.77, 0.587, 6.482], [8.924, 3.586, 21.851], [1.931, 8.837, 21.858], [7.175, 10.251, 22.336], [3.675, 1.191, 23.865], [1.95, 8.543, 12.728], [0.268, 6.058, 18.513], [1.904, 3.277, 19.696], [5.426, 2.338, 23.439], [7.208, 2.238, 19.891], [0.155, 7.467, 20.042], [3.68, 8.882, 23.816], [0.151, 1.066, 17.9], [2.154, 7.152, 18.527], [1.928, 6.115, 22.048], [7.177, 6.442, 23.86], [0.158, 9.96, 20.306], [7.176, 5.001, 22.335], [1.927, 3.588, 21.854], [9.964, 7.149, 14.203], [5.43, 3.584, 21.852], [3.676, 10.25, 22.339], [5.34, 1.636, 18.266], [8.926, 8.835, 21.854], [6.986, 5.963, 18.456], [0.178, 6.442, 23.862], [5.425, 0.864, 22.05], [7.177, 1.192, 23.861], [9.35, 7.52, 17.991], [8.878, 3.456, 19.731], [4.019, 9.945, 16.788], [8.926, 2.339, 23.436], [3.678, 3.633, 23.81], [5.465, 4.585, 18.235], [1.929, 7.586, 23.44], [1.927, 0.865, 22.05], [0.176, 1.193, 23.863], [3.678, 6.44, 23.861], [3.654, 4.73, 20.128], [7.806, 4.215, 15.322], [3.587, 2.122, 19.99], [0.177, 10.252, 22.339], [3.677, 5.001, 22.334], [9.036, 8.746, 19.676], [9.09, 10.272, 18.317], [5.38, 3.191, 19.739], [3.594, 5.69, 18.229], [7.148, 4.745, 20.219], [0.561, 5.413, 12.262], [10.402, 5.626, 16.368], [5.427, 7.587, 23.436], [1.927, 2.338, 23.438], [0.176, 8.883, 23.814], [5.692, 8.725, 19.74], [3.734, 9.71, 19.935], [8.852, 2.376, 17.962], [8.926, 0.862, 22.048], [1.73, 8.768, 19.735], [5.425, 8.836, 21.851], [3.493, 0.686, 18.33], [7.023, 6.905, 16.608], [5.427, 6.113, 22.046], [0.153, 2.221, 19.665], [7.174, 8.884, 23.811], [2.061, 2.026, 17.936], [7.177, 3.635, 23.812], [1.62, 10.071, 18.218], [0.174, 3.634, 23.809], [0.176, 5.002, 22.336], [8.927, 7.587, 23.439], [8.928, 6.114, 22.048], [7.227, 10.045, 20.22], [7.295, 0.861, 18.302], [7.742, 2.428, 10.599], [2.984, 3.775, 14.355], [4.312, 0.572, 13.49], [10.29, 1.688, 15.987], [2.886, 2.009, 13.308], [5.173, 5.301, 14.038], [9.372, 3.724, 16.379], [6.983, 4.334, 13.455], [5.298, 8.479, 16.28], [1.821, 4.631, 18.187], [3.809, 5.707, 16.25], [1.709, 8.593, 15.166], [8.986, 7.202, 16.059], [10.39, 3.577, 14.559], [0.144, 9.141, 13.764], [4.301, 8.292, 14.144], [8.802, 4.913, 18.243], [5.008, 7.206, 18.536], [7.304, 7.459, 19.795], [5.54, 9.771, 12.722], [0.618, 5.427, 14.211], [0.145, 4.75, 20.163]]}, "structure_after_r2SCAN": {"cell_angstrom": [10.5, 10.5, 29.0], "elements": "O O O O O O Si O Si Si Si O O O O O Si Si Si O O O O O O Si Si Si O O O Si O O O O Si O O O O Si O O O O Si Si O O Si Si O O Si O O O O O Si Si Si Si O O O Si O O O Si O O Hf O O Hf Hf Hf O O O Hf O O O O Hf O O O Hf O O Hf O O O O Hf O Hf O O Hf O O O O O O Hf Hf Hf O Hf Hf O O O Hf Hf O Hf O O O Hf O Hf O O O O O O O O Hf Hf O O Hf O O O O Sc O Sc Ce Ce O O O Sc O Ce O O O O Ce Sc O", "tags": "0100011001001011101011011001110111101000011011110111000011000001101010102222111211211221221221212221112212222111221111111222111212112121212222111111111111111111111111", "positions_angstrom": [[2.609, 7.785, 8.173], [7.687, 5.833, 12.072], [5.663, 5.964, 8.39], [4.306, 8.141, 6.224], [8.296, 1.01, 6.061], [1.243, 1.187, 13.345], [9.226, 2.149, 11.061], [8.242, 5.737, 7.384], [5.286, 4.387, 8.323], [0.301, 6.27, 10.952], [10.488, 8.053, 6.338], [6.395, 3.799, 7.314], [2.914, 6.362, 13.877], [2.153, 3.563, 5.604], [5.466, 3.59, 9.756], [0.951, 9.494, 9.642], [3.021, 8.024, 13.849], [8.825, 5.439, 5.898], [1.278, 8.046, 9.041], [3.838, 4.085, 7.661], [3.862, 1.601, 8.738], [6.968, 9.59, 14.392], [0.274, 1.742, 5.894], [10.124, 3.027, 10.091], [9.294, 0.498, 13.862], [6.728, 1.001, 6.391], [0.624, 3.317, 6.138], [2.74, 2.224, 9.795], [7.714, 6.938, 9.654], [9.731, 0.621, 10.729], [6.477, 1.127, 8.019], [5.162, 0.653, 8.843], [7.799, 0.832, 16.066], [5.658, 0.873, 10.413], [6.678, 9.366, 17.743], [6.797, 8.0, 7.408], [0.608, 3.986, 9.273], [1.538, 8.068, 5.82], [9.853, 0.628, 8.089], [2.889, 5.972, 6.149], [6.051, 10.086, 5.967], [8.332, 10.291, 14.997], [1.463, 1.374, 9.347], [4.785, 4.361, 5.244], [5.862, 2.731, 12.329], [10.45, 5.42, 9.604], [3.98, 5.21, 14.496], [0.215, 0.397, 9.434], [9.567, 6.902, 5.6], [9.632, 7.395, 11.326], [10.398, 1.862, 13.997], [7.994, 7.176, 11.225], [9.976, 4.324, 5.569], [4.895, 9.647, 8.289], [7.15, 6.618, 8.202], [6.222, 2.207, 5.407], [2.165, 3.758, 9.716], [1.512, 7.16, 10.358], [7.487, 4.775, 5.135], [0.604, 3.731, 7.693], [3.409, 4.463, 6.127], [5.507, 8.925, 6.97], [6.265, 3.812, 5.693], [6.11, 2.47, 10.771], [3.25, 2.021, 11.287], [0.049, 7.833, 7.99], [9.337, 2.516, 12.628], [2.859, 7.511, 6.589], [7.147, 8.474, 11.723], [9.984, 9.557, 5.989], [9.33, 9.061, 15.365], [9.77, 0.587, 6.482], [9.313, 3.414, 21.602], [2.32, 8.665, 21.609], [7.563, 10.079, 22.087], [4.063, 1.019, 23.616], [2.339, 8.632, 12.514], [0.68, 5.934, 18.293], [2.283, 3.128, 19.447], [5.815, 2.166, 23.19], [7.592, 2.088, 19.655], [0.543, 7.312, 19.83], [4.068, 8.71, 23.567], [0.53, 0.936, 17.662], [2.568, 7.009, 18.338], [2.316, 5.943, 21.799], [7.566, 6.27, 23.611], [0.542, 9.814, 20.053], [7.565, 4.829, 22.086], [2.316, 3.415, 21.605], [10.424, 7.087, 14.041], [5.818, 3.412, 21.603], [4.064, 10.078, 22.091], [5.713, 1.481, 18.036], [9.315, 8.663, 21.605], [7.325, 5.792, 18.222], [0.566, 6.269, 23.614], [5.813, 0.692, 21.802], [7.565, 1.02, 23.612], [9.872, 7.469, 17.719], [9.258, 3.327, 19.492], [4.394, 9.735, 16.604], [9.314, 2.166, 23.187], [4.066, 3.461, 23.561], [5.812, 4.413, 17.971], [2.317, 7.414, 23.191], [2.315, 0.693, 21.801], [0.564, 1.021, 23.614], [4.067, 6.268, 23.612], [4.042, 4.568, 19.887], [8.083, 4.139, 15.226], [3.952, 1.957, 19.75], [0.565, 10.08, 22.09], [4.065, 4.829, 22.085], [9.439, 8.608, 19.42], [9.471, 10.155, 18.072], [5.752, 3.024, 19.495], [3.974, 5.546, 18.006], [7.501, 4.585, 19.961], [0.687, 5.308, 12.147], [10.792, 5.486, 16.147], [5.816, 7.415, 23.187], [2.315, 2.166, 23.189], [0.564, 8.711, 23.565], [6.096, 8.574, 19.496], [4.128, 9.554, 19.694], [9.228, 2.264, 17.734], [9.315, 0.69, 21.799], [2.12, 8.627, 19.501], [5.813, 8.663, 21.602], [3.863, 0.54, 18.101], [7.433, 6.793, 16.408], [5.816, 5.941, 21.797], [0.533, 2.077, 19.411], [7.562, 8.712, 23.562], [2.445, 1.891, 17.668], [7.565, 3.463, 23.563], [1.999, 9.944, 17.996], [0.562, 3.462, 23.56], [0.565, 4.83, 22.087], [9.316, 7.415, 23.19], [9.316, 5.942, 21.8], [7.617, 9.89, 19.966], [7.674, 0.725, 18.072], [7.714, 2.463, 10.582], [3.054, 3.898, 14.226], [4.411, 0.556, 13.472], [10.61, 1.547, 15.739], [3.092, 2.047, 13.195], [5.432, 5.154, 13.841], [9.709, 3.634, 16.194], [7.284, 4.182, 13.344], [5.686, 8.292, 16.073], [2.22, 4.493, 17.933], [4.161, 5.774, 16.023], [2.011, 8.658, 14.948], [9.397, 7.087, 15.842], [10.645, 3.484, 14.366], [0.424, 9.089, 13.505], [4.621, 8.273, 13.966], [9.187, 4.827, 18.03], [5.409, 7.042, 18.318], [7.719, 7.311, 19.506], [5.657, 9.81, 12.6], [1.021, 5.278, 14.07], [0.542, 4.593, 19.914]]}, "run_times": ["melt and quench of 2 cells with the learned potential PET-MAD, 64 runs (166 atoms): 2,159 to 4,455 s each on 4 vCPUs (AMD EPYC, Intel Xeon).", "r²SCAN relaxation, 127 runs (166 atoms): 387 to 5,953 s each on 16 vCPUs (AMD EPYC, Intel Xeon).", "HSE06 single point, 4 runs (166 atoms): 468 to 1,099 s each on 16 vCPUs (AMD EPYC, Intel Xeon)."]}